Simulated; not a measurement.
{"formula": "CaZnSi3O8", "space_group": "P-1", "property": "Seebeck coefficient against doping and temperature", "of": {"carriers": "electrons"}, "method": {"name": "Boltzmann equation at a constant relaxation time, on HSE06's bands with spin–orbit coupling, as our own script fitted them to its levels and r²SCAN's", "program": "The DFT code and BoltzTraP2 26.3.1", "known_error": "In our only tests with gaps over 1 eV in r²SCAN, on three oxides and TiCoSb, whose gaps reach 2.2 eV, it fell short of all 14 measured coefficients, typically by a third."}, "notes": ["BoltzTraP2 interpolated the bands from 218 k-points that symmetry leaves distinct, and misses further points near the edges by about 1 meV.", "Each mass is that of one parabolic band with as many electrons and the same conductivity or Seebeck coefficient.", "The values without an axis are for grains of all orientations side by side. In so low a symmetry the axes are the conductivity's principal ones, which are found anew at each doping and temperature.", "While one sign of carrier conducts, the coefficient depends on how the relaxation time changes with energy, and not on its length. The second set of values has scattering in proportion to the density of states, which in doped crystals missed measurements by more, nearly always falling short, and sometimes had the wrong sign.", "The highest power factor is sought among the dopings of 10¹⁷ to 10²¹ per cm³ that give the coefficient the carriers' own sign, and leave the Fermi level within 0.5 eV of the gap.", "Doping only moves the Fermi level in the static crystal's bands, which is crude at 10²¹ per cm³. Phonon drag and polarons are left out, and whether the crystal can be so doped or so heated isn't calculated.", "The remaining notes are on the crystal's structure and ground state.", "The gap in r²SCAN is typically 20 to 30% too narrow, by our tests."], "caution": "Some of these results are doubtful; see the notes after them.", "structure": {"cell": {"a": 7.214, "b": 8.117, "c": 7.963, "alpha": 53.88, "beta": 73.66, "gamma": 63.74}, "sites": [["Ca", "2i", 0.1484, 0.2241, 0.0454], ["Zn", "2i", 0.2057, 0.6754, 0.6367], ["Si", "2i", 0.2483, 0.3336, 0.3399], ["Si", "2i", 0.3084, 0.9181, 0.7771], ["Si", "2i", 0.3687, 0.7246, 0.2213], ["O", "2i", 0.0492, 0.4038, 0.2271], ["O", "2i", 0.175, 0.791, 0.8045], ["O", "2i", 0.2315, 0.1714, 0.589], ["O", "2i", 0.2656, 0.8446, 0.3468], ["O", "2i", 0.2738, 0.5418, 0.2985], ["O", "2i", 0.2826, 0.9293, 0.9825], ["O", "2i", 0.3845, 0.3696, 0.7913], ["O", "2i", 0.4448, 0.2026, 0.2489]], "relaxed_in": "r²SCAN", "starting_structure": "a measured one from the Crystallography Open Database"}, "values": {"net_doping_per_cm3": [1e+18, 1e+19, 1e+20, 1e+21], "seebeck_coefficient_microvolt_per_K": {"300 K": [-401, -211, -67, null], "600 K": [-491, -296, -122, null], "900 K": [-544, -347, -164, null]}, "seebeck_coefficient_with_scattering_by_density_of_states_microvolt_per_K": {"300 K": [-352, -168, -44, null], "600 K": [-443, -250, -86, null], "900 K": [-495, -299, -121, null]}, "seebeck_coefficient_by_axis_microvolt_per_K": {"best conducting": {"300 K": [-401, -211, -67, null], "600 K": [-491, -296, -122, null], "900 K": [-544, -347, -164, null]}, "second": {"300 K": [-401, -211, -67, null], "600 K": [-491, -296, -122, null], "900 K": [-544, -347, -164, null]}, "third": {"300 K": [-401, -211, -67, null], "600 K": [-491, -296, -122, null], "900 K": [-544, -347, -163, null]}}, "conductivity_over_relaxation_time_1e18_per_ohm_m_s": {"300 K": [0.057, 0.57, 5.5, null], "600 K": [0.056, 0.56, 5.4, null], "900 K": [0.054, 0.54, 5.3, null]}, "conductivity_over_relaxation_time_by_axis_1e18_per_ohm_m_s": {"best conducting": {"300 K": [0.06, 0.6, 5.8, null], "600 K": [0.059, 0.59, 5.7, null], "900 K": [0.057, 0.57, 5.6, null]}, "second": {"300 K": [0.056, 0.55, 5.4, null], "600 K": [0.055, 0.54, 5.3, null], "900 K": [0.053, 0.53, 5.2, null]}, "third": {"300 K": [0.055, 0.55, 5.3, null], "600 K": [0.054, 0.54, 5.2, null], "900 K": [0.053, 0.53, 5.1, null]}}, "fermi_level_above_the_conduction_band_bottom_eV": {"300 K": [-0.05, 0.01, 0.15, null], "600 K": [-0.17, -0.04, 0.14, null], "900 K": [-0.3, -0.11, 0.12, null]}, "conductivity_mass_in_electron_masses": {"300 K": [0.49, 0.5, 0.51, null], "600 K": [0.51, 0.51, 0.52, null], "900 K": [0.52, 0.52, 0.53, null]}, "seebeck_mass_in_electron_masses": {"300 K": [0.49, 0.49, 0.49, null], "600 K": [0.49, 0.49, 0.49, null], "900 K": [0.49, 0.49, 0.5, null]}, "highest_power_factor_over_relaxation_time_1e10_W_per_m_K2_s": {"300 K": 2.9, "600 K": 8.1, "900 K": 15}, "doping_at_that_power_factor_per_cm3": {"300 K": 3e+19, "600 K": 8e+19, "900 K": 2e+20}, "seebeck_coefficient_at_that_power_factor_microvolt_per_K": {"300 K": -130, "600 K": -134, "900 K": -135}, "gap_of_these_bands_eV": 6.08}, "ground_state": {"method": "r²SCAN", "program": "dft", "energy_above_hull_meV_per_atom": 4, "magnetic_order": "none"}, "notes_on_the_results": {"notes": ["The bands are r²SCAN's, corrected by a fit to HSE06's own levels at 40 k-points. Near the edges the fit misses a point that is left out of it by about 2 meV, on average.", "The bands have a gap of 6.08 eV, against a gap of 4.83 eV in r²SCAN with spin–orbit coupling.", "Within 0.3 eV of their bottom, the conduction bands have minima at Γ (one valley).", "A null Seebeck coefficient at one doping is where the Fermi level would lie over 0.5 eV beyond the gap, which wasn't calculated.", "The remaining notes are on the crystal's structure and ground state.", "The crystal's relaxation began in space group P-1 with 52 atoms in the primitive cell, and ended within 0.03 Å of a smaller cell in that group."]}, "run_times": {"this_property": ["r²SCAN+SOC single point with band energies, 6 runs (26 atoms, 36 k-points): from 19 s (bands at 13 k-points) to 78 s (bands at 51 k-points) on 16 vCPUs, summing to 5.0 min.", "Gaussian-process model of a hybrid's correction to the bands, 3 runs: 1 to 2 s each on 4 vCPUs (AMD EPYC), summing to 5 s.", "HSE06+SOC single point with band energies, 4 runs (26 atoms, 18 k-points, light settings): from 57 s (bands at 6 k-points) to 2.2 min (bands at 9 k-points) on 32 vCPUs, summing to 5.4 min.", "BoltzTraP2, band interpolation and Boltzmann transport (26 atoms, 12 bands, 218 irreducible k-points): 6 s on 4 vCPUs (AMD EPYC).", "BoltzTraP2, band interpolation and search for valleys (26 atoms, 12 bands, 218 irreducible k-points): 3 s on 4 vCPUs (AMD EPYC).", "Together these used 4.2 vCPU-hours."]}}